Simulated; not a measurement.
{"formula": "Ra2MgUO6", "space_group": "Fm-3m", "property": "band gap", "method": {"name": "HSE06, without phonons or spin–orbit coupling, but for the values that name the coupling", "program": "dft", "known_error": "In our three tests on gaps that end in an empty f level, HSE06 without spin–orbit coupling lay 0 to 1.1 eV above the measured optical gap."}, "notes": ["HSE06's band edges were sought on its k-mesh, at points where the ground state's bands lie at or near their edges, and where its own levels pointed to a narrower gap. So a place that symmetry doesn't fix is usually taken from those bands, and is only rough.", "The change that spin–orbit coupling makes to the gap is from HSE06 made self-consistent with it.", "Coordinates of k are in the reciprocal axes of the conventional cell.", "The remaining notes are on the crystal's structure and ground state.", "Nearly all the compounds of Ra from which the hull is built are copies of like elements' compounds, so a missing competing phase is likelier than usual."], "values": {"band_gap_eV": 3.82, "gap_type": "indirect", "valence_top_at": "near k = (0.64, 0.64, 0)", "conduction_bottom_at": "Γ", "least_direct_gap_eV": 3.87, "least_direct_gap_at": "near k = (0.64, 0.64, 0)", "band_gap_with_spin_orbit_eV": 3.51, "gap_type_with_spin_orbit": "direct, or nearly so", "least_direct_gap_with_spin_orbit_eV": 3.51}, "structure": {"cell": {"a": 8.504}, "sites": [["Ra", "8c", 0.25, 0.25, 0.25], ["Mg", "4a", 0, 0, 0], ["U", "4b", 0.5, 0.5, 0.5], ["O", "24e", 0.2538, 0, 0]], "relaxed_in": "r²SCAN", "starting_structure": "a guess, made by putting other elements into another crystal's structure, with its cell estimated from like compounds, by learned potentials and a fit to DFT's volumes"}, "ground_state": {"method": "r²SCAN", "program": "dft", "energy_above_hull_meV_per_atom": 0, "band_gap_eV": 2.23, "band_gap_with_spin_orbit_eV": 1.92, "magnetic_order": "none"}, "run_times": {"this_property": ["HSE06 single point with band energies, 2 runs (10 atoms): 35 s (3×3×3 k-mesh, bands at 2 k-points) and 46 s (4×4×4 k-mesh, bands at 1 k-point) on 16 vCPUs.", "HSE06+SOC single point with band energies (10 atoms, 3×3×3 k-mesh, bands at 2 k-points): 2.5 min on 32 vCPUs (Intel Xeon).", "Together these used 1.7 vCPU-hours."]}}